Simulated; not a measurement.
{"material": "amorphous In₆₆Sn₂₃Zr₁₁ oxide", "nominal_atomic_percent": {"In": 24.72, "O": 62.55, "Sn": 8.61, "Zr": 4.12}, "how_its_cells_were_made": "The learned potential PET-MAD-S 1.6 cooled 6 melts of about 97 atoms (starting temperature 3600 to 4200 K) at 80 to 280 K/ps, with its pressure corrected to DFT's, to 45% of their starting temperature, and then to 300 K in a few ps. VASP, in r²SCAN+rVV10 without spin, then relaxed each glass's atoms and volume at 0 K. Springs kept the hot anions from pairing. So fast a quench leaves more disorder than a real glass has, and the composition may really crystallise or unmix.", "cell": "Number 4 of 6. One cell's values scatter about the glass's.", "atoms_in_the_cell": {"In": 24, "O": 62, "Sn": 9, "Zr": 4}, "structure": {"method": "A learned potential's quench, last relaxed in r²SCAN+rVV10 by our DFT code.", "cubic_cell_side_angstrom": 10.876, "positions_angstrom": {"In": [[2.75, 8.17, 9.43], [6.37, 1.72, 5.37], [0.85, 1.45, 1.91], [6.6, 3.08, 9.33], [1.41, 5.67, 6.54], [9.07, 3.41, 0.91], [6.48, 1.16, 1.54], [3.63, 2.14, 0.32], [4.96, 10.83, 9.08], [9.09, 9.91, 5.99], [3.8, 10.81, 3.37], [7.72, 6.37, 0.66], [5.18, 6.18, 5.68], [6.6, 4.39, 3.27], [1.69, 8.87, 6.36], [10.65, 7.21, 3.87], [8.63, 5.94, 6.13], [3.34, 7.48, 3.41], [9.67, 2.4, 7.14], [9.38, 5.07, 8.98], [9.15, 1.32, 3.77], [0.42, 4.09, 3.82], [1.43, 0.32, 9.12], [0.67, 6.88, 0.91]], "O": [[0.14, 5.68, 2.51], [8.12, 4.87, 2.05], [8.22, 1.59, 0.31], [10.17, 2.83, 2.57], [5.16, 0.81, 7.01], [9.07, 7.84, 5.13], [5.59, 1.61, 10.53], [3.44, 1.39, 9.11], [7.09, 6.13, 4.63], [4.45, 1.43, 2.15], [8.39, 1.14, 5.77], [9.26, 9.61, 10.64], [4.07, 6.69, 9.87], [7.93, 1.84, 8.39], [7.29, 2.2, 3.24], [3.15, 10.06, 5.36], [4.2, 9.05, 2.37], [4.15, 9.51, 10.51], [6.87, 9.97, 1.53], [2.72, 4.01, 0.2], [1.71, 7.5, 4.75], [5.64, 6.77, 1.53], [6.79, 7.78, 10.26], [3.44, 6.37, 6.98], [2.1, 4.34, 5.11], [2.55, 9.74, 8.06], [1.76, 1.15, 0.16], [10.75, 2.25, 5.15], [8.75, 6.93, 8.08], [5.28, 3.52, 7.6], [0.92, 9.03, 10.06], [0.59, 7.51, 7.5], [8.51, 4.17, 7.18], [7.89, 4.51, 10.28], [4.86, 4.04, 2.07], [10.83, 8.44, 2.17], [7.09, 9.1, 6.18], [8.1, 7.77, 2.31], [5.55, 3.57, 4.87], [5.69, 10.82, 4.43], [0.26, 4.43, 7.91], [1.74, 0.36, 3.46], [1.37, 6.32, 9.87], [5.07, 8.92, 7.85], [3.4, 2.0, 5.23], [9.97, 0.34, 2.12], [5.24, 4.5, 10.12], [1.72, 1.56, 7.22], [0.26, 10.31, 5.81], [9.69, 6.77, 10.55], [8.47, 9.97, 3.82], [10.49, 5.5, 5.24], [10.58, 3.84, 10.43], [6.91, 10.21, 9.19], [4.16, 5.65, 3.98], [2.86, 4.09, 8.22], [6.16, 6.35, 7.54], [5.16, 8.11, 4.77], [2.06, 3.04, 2.74], [10.38, 1.03, 8.71], [9.07, 9.48, 8.08], [2.72, 6.71, 1.54]], "Sn": [[1.42, 4.34, 9.61], [1.5, 1.0, 5.33], [4.55, 5.36, 8.43], [5.5, 8.66, 0.8], [10.26, 8.16, 9.1], [5.05, 9.78, 6.06], [9.12, 9.48, 1.77], [3.62, 2.33, 7.31], [8.63, 0.34, 9.56]], "Zr": [[4.16, 5.46, 0.78], [7.03, 8.3, 8.31], [3.58, 3.64, 3.87], [7.23, 8.3, 4.11]]}}, "density": {"method": "The volume that VASP's r²SCAN+rVV10 gave after the learned potential's quench.", "known_error": "It was 4% from the measured density (root mean square) in 45 oxide glasses and dense films.", "g_per_cm3": 6.69}, "thermal_conductivity": {"method": "Calculated by the harmonic theory of Allen and Feldman, in r²SCAN+rVV10 without spin, by our plane-wave PAW DFT code. That relaxed the cell's atoms again at its volume, to 0.003 eV/Å, and found its force constants by perturbation theory, at 500 eV and Γ. They were interpolated to 4×4×4 wavevectors, with the long-ranged forces of the Born charges. A mode's diffusivity sums its couplings to the others by the heat flux, and we gave that sum's delta function a Gaussian's standard deviation of 1.1 meV, which is four spacings of the lower half of the modes. The modes have Bose–Einstein statistics, and the structure is frozen at every temperature. Anharmonicity, the long free paths of sound waves, any electrons' heat and a film's interfaces are left out.", "known_error": "It usually reads low, and it failed its check on films. For about 55 bulk oxide glasses at room temperature, it gave a median 0.8 of the measured value, and 0.65 to 1.1 for eight in ten. About a quarter of those were measured as diffusivities, which we multiplied by our own heat capacities. For 19 oxide and nitride films the median was 0.8 too, but that range was 0.5 to 1.6, and it predicted the changes between one laboratory's films no better than assuming none. In–Zn and In–Ga–Zn oxides read 0.45 to 0.75, and no oxide of Hf or Zr could be checked. Other temperatures are nearly unchecked, and the cold values can be much lower still, as Si₃N₄'s was at 100 K.", "at_300_k_w_per_m_k": 0.819, "along_x_y_and_z_at_300_k_w_per_m_k": [0.861, 0.779, 0.816], "by_temperature_w_per_m_k": {"100 K": 0.446, "150 K": 0.592, "200 K": 0.696, "250 K": 0.769, "300 K": 0.819, "400 K": 0.879, "500 K": 0.912, "600 K": 0.931}}, "dielectric_response": {"method": "Perturbation theory in r²SCAN+rVV10 by our DFT code, on a shifted 2×2×2 mesh, with the ions' part from the harmonic modes at Γ. One soft mode can dominate that part in a cell.", "known_error": "These weren't themselves checked against measurements. In 356 oxide cells both constants were a median 2% above those of a method in VASP, whose static constant erred by about 25% against measured oxides. That one was 1.6 to 1.8 times too high for five of nine films with much La or Zr, and only 0.4 to 0.6 of the four highest measured constants, those of Nb₂O₅, SrTa₂O₆, LaLuO₃ and a bismuth borate.", "electronic_dielectric_constant": 4.47, "static_dielectric_constant": 17.1, "mean_born_charges_e": {"In": 3.32, "O": -2.2, "Sn": 4.02, "Zr": 5.07}}, "notes_on_the_results": {"remarks": ["3 of the 6 melts showed Bragg peaks at first, and ended amorphous only when cooled again, faster."]}, "run_times": ["r²SCAN+rVV10 relaxation, perturbation theory with a field and Allen–Feldman sums in our DFT code (99 atoms): 690 s on 16 vCPUs (AMD EPYC)."]}